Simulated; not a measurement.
{"material": "amorphous Ge₄₄As₈Se₂₄Te₂₄", "nominal_atomic_percent": {"As": 8.0, "Ge": 44.0, "Se": 24.0, "Te": 24.0}, "how_its_cells_were_made": "A learned potential (a NEP) cooled 6 melts of about 100 atoms (starting temperature 1200 K) at 0.7 K/ps, under 0.3 GPa, and another, PET-MAD, annealed them. VASP, in r²SCAN+rVV10 without spin, then relaxed each glass's atoms and volume at 0 K. The melts were cooled under a load, which was chosen to bring six trial glasses near their measured densities. So fast a quench leaves more disorder than a real glass has, and the composition may really crystallise or unmix.", "cell": "Number 6 of 6. One cell's values scatter about the glass's.", "atoms_in_the_cell": {"As": 8, "Ge": 44, "Se": 24, "Te": 24}, "structure": {"method": "A learned potential's quench, last relaxed in r²SCAN+rVV10 by our DFT code.", "cubic_cell_side_angstrom": 14.169, "positions_angstrom": {"As": [[11.63, 4.69, 5.03], [4.36, 1.31, 4.96], [0.94, 7.93, 13.31], [6.25, 9.96, 4.05], [7.63, 4.73, 5.77], [7.97, 10.08, 7.81], [9.68, 13.25, 0.58], [3.0, 13.81, 6.19]], "Ge": [[13.36, 6.81, 9.47], [13.14, 7.91, 11.84], [4.46, 7.7, 0.19], [1.47, 5.53, 13.31], [12.8, 2.25, 12.83], [10.87, 0.89, 4.84], [11.54, 12.43, 9.09], [4.73, 2.57, 0.76], [0.27, 3.3, 6.93], [11.52, 12.55, 13.08], [9.47, 5.91, 4.57], [2.64, 8.15, 5.33], [1.74, 11.0, 10.47], [8.06, 8.21, 13.5], [3.68, 11.58, 2.92], [6.09, 11.69, 10.45], [6.23, 6.68, 6.09], [13.78, 9.61, 3.56], [11.64, 13.58, 2.02], [4.75, 2.02, 12.2], [11.16, 7.58, 13.32], [5.0, 13.69, 3.43], [9.91, 1.79, 10.77], [9.62, 1.5, 0.89], [4.12, 10.21, 0.81], [7.85, 8.09, 9.51], [13.47, 9.29, 8.64], [6.93, 10.12, 12.27], [12.95, 2.34, 8.88], [5.27, 12.99, 6.92], [8.88, 4.97, 7.9], [4.82, 1.02, 9.75], [7.47, 8.76, 5.83], [2.93, 1.12, 8.17], [0.56, 5.88, 3.39], [13.34, 11.75, 5.75], [5.57, 3.98, 9.28], [11.71, 5.96, 0.95], [2.66, 2.98, 3.86], [2.13, 8.56, 11.23], [7.69, 1.85, 2.44], [8.24, 12.88, 10.24], [0.68, 11.75, 1.04], [1.86, 4.25, 11.06]], "Se": [[2.48, 11.46, 13.69], [9.36, 8.3, 4.48], [6.06, 0.28, 1.41], [1.66, 8.23, 3.03], [9.52, 13.64, 8.4], [13.13, 10.18, 1.23], [6.21, 11.22, 0.13], [6.48, 0.48, 8.11], [9.79, 7.11, 8.28], [11.44, 1.85, 2.48], [2.5, 2.12, 1.51], [8.37, 1.22, 4.62], [4.04, 10.38, 5.01], [4.83, 4.38, 11.6], [1.41, 12.11, 3.3], [4.26, 13.05, 10.98], [9.92, 9.17, 0.5], [1.7, 6.81, 9.61], [11.28, 12.52, 4.13], [9.28, 6.69, 12.13], [6.66, 7.19, 0.97], [11.87, 0.17, 11.38], [7.98, 4.07, 9.88], [3.32, 5.66, 0.76]], "Te": [[0.28, 1.88, 4.73], [12.95, 13.94, 7.34], [10.74, 3.3, 7.1], [0.85, 0.52, 9.67], [9.44, 5.05, 2.02], [13.23, 10.49, 11.12], [1.86, 1.57, 12.21], [11.5, 10.23, 7.13], [7.86, 0.58, 12.01], [13.78, 4.34, 0.75], [1.47, 10.52, 7.75], [2.83, 3.62, 7.45], [9.54, 11.03, 11.52], [13.81, 14.05, 0.58], [10.13, 3.25, 13.17], [12.34, 7.24, 3.16], [7.01, 12.43, 4.81], [5.43, 6.8, 8.56], [6.04, 3.81, 2.83], [4.52, 6.62, 4.18], [4.7, 8.04, 11.79], [13.76, 5.86, 6.22], [13.13, 4.22, 10.95], [5.37, 10.55, 8.18]]}}, "density": {"method": "The volume that VASP's r²SCAN+rVV10 gave after the learned potential's quench.", "known_error": "It was about 4% under the measured density in 32 chalcogenide glasses and films.", "g_per_cm3": 5.11}, "thermal_conductivity": {"method": "Calculated by the harmonic theory of Allen and Feldman, in r²SCAN+rVV10 without spin, by our plane-wave PAW DFT code. That relaxed the cell's atoms again at its volume, to 0.003 eV/Å, and found its force constants by perturbation theory, at 300 eV and Γ. They were interpolated to 4×4×4 wavevectors. The long-ranged forces of the Born charges are left out in this cell, where the filled and empty levels at that k-point, which may be a defect's, lie within 0.5 eV, and the levels there are smeared by 0.05 eV. A mode's diffusivity sums its couplings to the others by the heat flux, and we gave that sum's delta function a Gaussian's standard deviation of 0.37 meV, which is four spacings of the lower half of the modes. The modes have Bose–Einstein statistics, and the structure is frozen at every temperature. Anharmonicity, the long free paths of sound waves, any electrons' heat and a film's interfaces are left out.", "known_error": "It usually reads low, and it failed its check on changes. For about 35 chalcogenide glasses and films at room temperature, it gave a median of about 0.75 of the measured value, and 0.6 to 1.15 for eight in ten. Most bulk selenides read about 0.7, as did Ge₂Sb₂Te₅, the best-measured film, while one laboratory's films and two Te-rich glasses mostly read high. It followed the changes among bulk Ge–Ga–Se glasses, but among like tellurides it did worse than assuming none. Other temperatures are unchecked, and many such glasses soften or crystallise below 600 K.", "at_300_k_w_per_m_k": 0.179, "along_x_y_and_z_at_300_k_w_per_m_k": [0.203, 0.167, 0.169], "by_temperature_w_per_m_k": {"100 K": 0.163, "150 K": 0.173, "200 K": 0.176, "250 K": 0.178, "300 K": 0.179, "400 K": 0.18, "500 K": 0.181, "600 K": 0.181}}, "run_times": ["r²SCAN+rVV10 relaxation, perturbation theory and Allen–Feldman sums in our DFT code (100 atoms): 886 s on 16 vCPUs (AMD EPYC)."]}